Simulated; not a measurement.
{"material": "amorphous SiO₂/largely crystalline HfO₂ with an oxide layer of 75% Nb and 25% Th", "family": "dipole layers between amorphous silica and largely crystalline hafnia", "design": {"dopant": "Nb", "codopant": "Th", "share": 25}, "added_cations_1e14_per_cm2": {"Nb": 5.44, "Th": 1.81}, "method": "Learned potentials made this structure. NEP89 quenched the two films, and PET-MAD relaxed them, and then, with every mass set to 25 u, melted the middle of the stack at 5000 K, held it at 3200 K for 4.5 ps, cooled it to 1400 K in 9 ps and then to 100 K, and relaxed it. r²SCAN at 500 eV (PAW, Γ point, dipole correction) then relaxed it for up to 12 steps, towards 0.12 eV/Å. Atoms tagged 0 stayed where the potentials put them, and those tagged 2 moved as one body. The undoped stacks' and crystalline oxides' values were calculated beforehand in the DFT code, with the same PAW files. A threshold shift is the vacuum step of a blank, which is the same stack with a layer of HfO₂, less this stack's.", "check_against_measurements": "This method missed its check: for six elements, differences between mean shifts were 0.32 V off, where 0.25 was allowed and predicting no change gives 0.44. That supports a large change's direction, and not its size. The other quantities are unchecked. No measured shift was compared for Nb. No measured shift was compared for Th.", "limits": "There is no silicon channel, gate metal or fixed charge, and the layer was put at the interface by hand. The potentials have no explicit long-range electrostatics. PET-MAD's energies favour large dipoles more than r²SCAN's do, so it probably exaggerates differences between layers. The slab's free faces can set its gap. The melt's height is fixed by an assumed volume for each oxide, which the added thickness mostly repeats.", "note": "This is one small glass. Its step scatters from glass to glass by 0.6 to 1.2 V, depending on the layer, so only the mean of many is a prediction. A state's shares are as the DFT code divides it among the atoms, and another division would give other shares.", "zero_of_the_shifts": "The blank only adds HfO₂ to HfO₂, which should shift nothing, yet its vacuum step lies 0.26 ± 0.05 V from that of the stack with no layer, for an unknown cause. So the zero of these shifts is unsure by about that much, and those from the blank were mostly more negative than the measured ones. This layer's mean shift is negative from the blank and positive from the stack with no layer, so the calculation doesn't show which way it moves a threshold.", "threshold_shift_of_all_cells_V": {"mean": -0.131, "standard_error": 0.058, "cells": 126, "mean_from_the_stack_with_no_layer": 0.15}, "r2SCAN": {"vacuum_step_hafnia_less_silica_eV": -0.944, "slab_gap_eV": 3.082, "highest_filled_state_shares": {"O": 0.96, "Si": 0.0, "Hf": 0.04, "Th": 0.0, "Nb": 0.0}, "lowest_empty_state_shares": {"O": 0.32, "Si": 0.01, "Hf": 0.01, "Th": 0.0, "Nb": 0.66}, "threshold_shift_V": -0.345, "largest_force_left_eV_per_angstrom": 0.097, "dopants": {"Nb": {"effective_coordination_number": 4.29, "oxygen_bond_angstrom": 1.89, "share_of_its_oxygens_on_Si": 0.26, "share_of_its_oxygens_on_Hf": 0.43}, "Th": {"effective_coordination_number": 6.48, "oxygen_bond_angstrom": 2.368, "share_of_its_oxygens_on_Si": 0.0, "share_of_its_oxygens_on_Hf": 0.75}}, "Si_O_Si_bridges": 44, "oxygens_on_one_Si": 8, "O_O_bonds": 0}, "structure_from_the_learned_potentials": {"cell_angstrom": [10.5, 10.5, 30.0], "elements": "O O O Si O Si Si Si Si O O O Si O O Si O O Si O Si O O Si O Si O Si O Si O O O O O Si O O Si O Si O O O O O O Si O O O O O O O Si O Si Si Si Si O Si O O O O O Si O O O O Hf O Hf Hf O O O O O O O O O Hf Hf O O O Hf O Hf O O O O Hf O Hf O O O Hf O Hf Hf O O O O Hf Hf Hf O Hf Hf O Hf O O O Hf Hf Hf O O O Hf O Hf O O O O O O O O Hf O O O O Th O O O O O O Th Nb Nb O O O O Nb Nb O O O O O Nb O O O Nb", "tags": "101001111001011111000011000010001111110101010010000100011110101101010100221221221222211121211122222122112111212212211112111122121221112121111222111111111111111111111111111", "positions_angstrom": [[1.144, 4.033, 10.649], [8.64, 5.703, 7.677], [1.766, 9.712, 9.242], [5.654, 4.928, 6.867], [6.681, 10.021, 8.977], [5.421, 0.503, 8.979], [9.733, 5.922, 13.466], [2.281, 6.474, 13.668], [1.78, 4.886, 9.411], [6.353, 4.644, 8.314], [8.553, 8.902, 7.559], [0.01, 2.037, 12.163], [1.719, 0.686, 8.658], [7.231, 0.781, 11.833], [7.205, 5.99, 11.68], [8.196, 10.0, 11.796], [4.262, 9.826, 8.889], [9.194, 10.278, 13.037], [2.967, 1.622, 6.089], [2.766, 3.223, 5.778], [8.082, 9.222, 9.056], [2.188, 3.916, 8.147], [7.613, 7.725, 9.624], [1.295, 2.506, 11.262], [8.873, 7.211, 5.53], [7.969, 4.474, 8.524], [9.904, 9.843, 5.518], [2.728, 4.519, 6.732], [9.176, 4.713, 12.516], [0.227, 0.651, 6.059], [0.451, 7.987, 6.899], [4.494, 1.259, 5.596], [6.844, 3.334, 11.728], [8.918, 9.861, 10.31], [8.476, 4.403, 10.023], [3.038, 8.765, 9.172], [1.475, 1.633, 9.924], [5.246, 7.124, 10.766], [8.563, 2.838, 6.136], [2.57, 2.295, 12.249], [8.208, 5.837, 6.106], [5.28, 1.44, 10.311], [2.876, 1.287, 7.683], [2.18, 9.147, 16.666], [8.455, 3.114, 7.75], [5.592, 3.574, 6.002], [0.736, 6.413, 13.119], [9.53, 8.482, 6.345], [0.432, 0.506, 7.674], [6.58, 5.996, 6.059], [1.726, 0.815, 5.397], [2.994, 8.078, 10.634], [4.114, 5.325, 6.993], [0.811, 6.047, 8.686], [7.326, 1.817, 5.721], [6.819, 7.386, 10.985], [2.283, 5.192, 14.721], [3.519, 1.666, 13.428], [3.706, 6.674, 10.988], [1.43, 6.865, 7.434], [6.079, 1.88, 11.672], [1.761, 5.754, 6.282], [7.899, 4.55, 11.521], [8.782, 7.208, 13.616], [8.563, 4.352, 5.45], [3.318, 6.145, 12.46], [5.712, 1.647, 7.834], [3.173, 5.535, 9.967], [5.797, 2.002, 6.263], [7.241, 8.636, 12.003], [2.737, 7.598, 8.064], [9.898, 2.016, 5.755], [8.221, 2.992, 22.79], [9.695, 9.991, 24.174], [1.717, 9.921, 18.992], [9.697, 2.991, 24.174], [1.858, 8.241, 23.071], [6.793, 8.135, 20.828], [0.491, 4.739, 24.542], [2.971, 6.491, 22.787], [3.19, 4.418, 17.163], [5.692, 6.493, 22.593], [8.55, 1.243, 24.603], [3.299, 4.741, 24.601], [8.219, 6.494, 22.791], [6.878, 3.043, 19.037], [5.487, 2.884, 20.495], [3.269, 8.232, 18.492], [0.49, 8.242, 24.545], [8.054, 4.6, 17.073], [5.691, 9.992, 22.594], [5.478, 9.921, 20.435], [2.797, 7.802, 14.366], [0.29, 6.599, 20.445], [0.444, 2.991, 22.586], [5.739, 1.241, 24.55], [2.973, 2.992, 22.786], [8.55, 8.244, 24.603], [4.445, 2.99, 24.177], [4.318, 1.198, 20.78], [7.108, 1.243, 23.078], [3.298, 1.242, 24.6], [6.731, 6.248, 18.75], [3.186, 0.172, 13.908], [7.11, 4.742, 23.077], [9.636, 1.153, 20.568], [5.502, 6.454, 20.451], [0.343, 9.937, 20.504], [0.442, 9.99, 22.588], [6.876, 4.793, 20.926], [0.442, 6.492, 22.588], [8.551, 4.744, 24.602], [3.9, 9.272, 15.22], [7.106, 8.243, 23.08], [1.86, 4.74, 23.071], [1.632, 1.186, 20.931], [2.745, 4.885, 19.208], [2.918, 1.168, 19.263], [9.414, 6.359, 18.853], [4.442, 9.991, 24.178], [1.502, 8.248, 21.031], [9.64, 4.708, 20.736], [1.596, 4.887, 20.917], [8.237, 4.695, 19.284], [1.859, 1.242, 23.071], [9.695, 6.492, 24.174], [9.569, 8.378, 20.404], [5.739, 4.741, 24.547], [4.522, 2.329, 18.533], [4.442, 6.49, 24.177], [5.694, 2.991, 22.593], [8.14, 1.339, 19.167], [0.724, 2.648, 14.704], [6.946, 10.099, 19.02], [3.297, 8.241, 24.599], [4.316, 8.169, 20.344], [0.49, 1.242, 24.542], [6.894, 1.274, 20.912], [1.732, 6.673, 18.933], [4.205, 10.075, 18.78], [0.264, 2.969, 20.466], [2.97, 9.992, 22.787], [8.219, 9.992, 22.79], [5.738, 8.241, 24.552], [9.685, 5.201, 14.931], [5.395, 5.628, 16.842], [3.369, 2.637, 14.759], [7.811, 8.154, 16.285], [1.86, 1.42, 17.2], [4.436, 7.88, 16.814], [5.044, 1.845, 12.9], [9.762, 10.209, 18.268], [8.158, 8.232, 18.648], [7.207, 7.802, 14.604], [9.982, 1.402, 13.93], [6.332, 6.225, 14.891], [5.712, 8.892, 14.37], [0.003, 0.196, 15.374], [9.421, 2.991, 18.851], [0.848, 10.416, 17.051], [9.335, 3.794, 16.057], [4.317, 4.572, 20.478], [0.487, 3.928, 16.874], [4.868, 0.499, 16.144], [7.527, 1.425, 17.155], [1.885, 3.022, 19.225], [5.715, 1.859, 17.029], [4.22, 6.295, 18.736], [8.649, 2.43, 14.737], [5.666, 3.487, 16.166], [2.147, 3.648, 15.745]]}, "structure_after_r2SCAN": {"cell_angstrom": [10.5, 10.5, 30.0], "elements": "O O O Si O Si Si Si Si O O O Si O O Si O O Si O Si O O Si O Si O Si O Si O O O O O Si O O Si O Si O O O O O O Si O O O O O O O Si O Si Si Si Si O Si O O O O O Si O O O O Hf O Hf Hf O O O O O O O O O Hf Hf O O O Hf O Hf O O O O Hf O Hf O O O Hf O Hf Hf O O O O Hf Hf Hf O Hf Hf O Hf O O O Hf Hf Hf O O O Hf O Hf O O O O O O O O Hf O O O O Th O O O O O O Th Nb Nb O O O O Nb Nb O O O O O Nb O O O Nb", "tags": "101001111001011111000011000010001111110101010010000100011110101101010100221221221222211121211122222122112111212212211112111122121221112121111222111111111111111111111111111", "positions_angstrom": [[1.213, 4.045, 10.662], [8.64, 5.703, 7.677], [1.774, 9.714, 9.254], [5.654, 4.928, 6.867], [6.681, 10.021, 8.977], [5.429, 0.512, 8.982], [9.864, 5.917, 13.408], [2.394, 6.481, 13.54], [1.8, 4.894, 9.401], [6.353, 4.644, 8.314], [8.553, 8.902, 7.559], [0.144, 2.038, 12.19], [1.719, 0.686, 8.658], [7.318, 0.78, 11.771], [7.25, 5.999, 11.668], [8.249, 9.982, 11.767], [4.263, 9.844, 8.897], [9.268, 10.249, 12.983], [2.967, 1.622, 6.089], [2.766, 3.223, 5.778], [8.082, 9.222, 9.056], [2.188, 3.916, 8.147], [7.654, 7.712, 9.593], [1.39, 2.515, 11.249], [8.873, 7.211, 5.53], [7.969, 4.474, 8.524], [9.904, 9.843, 5.518], [2.728, 4.519, 6.732], [9.247, 4.724, 12.473], [0.227, 0.651, 6.059], [0.451, 7.987, 6.899], [4.494, 1.259, 5.596], [6.908, 3.338, 11.722], [8.955, 9.846, 10.28], [8.503, 4.414, 10.01], [3.046, 8.769, 9.168], [1.483, 1.643, 9.907], [5.304, 7.113, 10.668], [8.563, 2.838, 6.136], [2.709, 2.28, 12.161], [8.208, 5.837, 6.106], [5.331, 1.461, 10.305], [2.876, 1.287, 7.683], [2.344, 8.933, 16.512], [8.455, 3.114, 7.75], [5.592, 3.574, 6.002], [0.848, 6.408, 12.989], [9.53, 8.482, 6.345], [0.432, 0.506, 7.674], [6.58, 5.996, 6.059], [1.726, 0.815, 5.397], [3.04, 8.061, 10.619], [4.114, 5.325, 6.993], [0.811, 6.047, 8.686], [7.326, 1.817, 5.721], [6.863, 7.377, 10.946], [2.428, 5.273, 14.663], [3.623, 1.632, 13.359], [3.773, 6.652, 10.912], [1.43, 6.865, 7.434], [6.164, 1.879, 11.65], [1.761, 5.754, 6.282], [7.951, 4.559, 11.515], [8.896, 7.188, 13.601], [8.563, 4.352, 5.45], [3.433, 6.065, 12.367], [5.712, 1.647, 7.834], [3.218, 5.541, 9.88], [5.797, 2.002, 6.263], [7.286, 8.619, 11.973], [2.737, 7.598, 8.064], [9.898, 2.016, 5.755], [8.44, 2.702, 22.628], [9.914, 9.701, 24.012], [1.897, 9.63, 18.838], [9.915, 2.701, 24.012], [2.076, 7.951, 22.909], [7.021, 7.848, 20.678], [0.71, 4.449, 24.38], [3.189, 6.201, 22.624], [3.473, 4.249, 17.018], [5.91, 6.203, 22.431], [8.768, 0.953, 24.441], [3.517, 4.451, 24.439], [8.438, 6.204, 22.628], [7.086, 2.759, 18.839], [5.711, 2.612, 20.336], [3.458, 7.975, 18.359], [0.709, 7.952, 24.383], [8.299, 4.386, 16.932], [5.909, 9.702, 22.431], [5.683, 9.652, 20.286], [2.908, 7.852, 14.133], [0.524, 6.313, 20.289], [0.663, 2.701, 22.424], [5.958, 0.951, 24.388], [3.192, 2.702, 22.624], [8.769, 7.954, 24.441], [4.663, 2.7, 24.014], [4.536, 0.924, 20.638], [7.327, 0.953, 22.916], [3.516, 0.952, 24.438], [6.973, 5.979, 18.648], [3.264, 0.14, 13.816], [7.328, 4.452, 22.914], [9.854, 0.87, 20.386], [5.72, 6.179, 20.309], [0.544, 9.647, 20.368], [0.66, 9.7, 22.425], [7.098, 4.479, 20.769], [0.661, 6.202, 22.426], [8.77, 4.454, 24.44], [4.013, 9.23, 15.112], [7.325, 7.953, 22.918], [2.079, 4.45, 22.909], [1.847, 0.894, 20.77], [2.995, 4.628, 19.062], [3.125, 0.896, 19.121], [9.64, 6.078, 18.718], [4.66, 9.701, 24.015], [1.733, 7.963, 20.863], [9.861, 4.4, 20.579], [1.824, 4.627, 20.754], [8.46, 4.403, 19.134], [2.077, 0.952, 22.908], [9.914, 6.202, 24.012], [9.786, 8.088, 20.266], [5.958, 4.451, 24.385], [4.708, 2.11, 18.423], [4.661, 6.2, 24.015], [5.913, 2.701, 22.43], [8.346, 1.043, 18.981], [0.814, 2.608, 14.781], [7.161, 9.788, 18.89], [3.516, 7.951, 24.437], [4.541, 7.904, 20.197], [0.709, 0.952, 24.38], [7.117, 1.012, 20.735], [1.962, 6.4, 18.774], [4.4, 9.811, 18.632], [0.482, 2.681, 20.297], [3.188, 9.702, 22.625], [8.438, 9.702, 22.628], [5.957, 7.951, 24.39], [9.912, 5.172, 14.856], [5.693, 5.57, 16.652], [3.469, 2.63, 14.652], [7.518, 7.466, 16.253], [1.994, 1.163, 17.149], [4.554, 7.688, 16.64], [5.162, 1.795, 12.89], [9.905, 9.916, 18.102], [8.363, 7.928, 18.539], [7.168, 7.584, 14.436], [10.121, 1.297, 13.904], [6.186, 6.072, 14.45], [5.841, 8.867, 14.292], [0.179, 0.057, 15.26], [9.644, 2.7, 18.658], [1.014, 10.173, 16.939], [9.653, 3.7, 15.936], [4.55, 4.317, 20.336], [0.761, 3.981, 16.859], [4.932, 0.43, 16.029], [7.645, 1.101, 16.998], [2.128, 2.77, 19.103], [5.9, 1.737, 16.897], [4.467, 6.062, 18.575], [8.806, 2.338, 14.688], [5.912, 3.369, 16.058], [2.319, 3.704, 15.646]]}, "run_times": ["melt and quench of 2 cells with the learned potential PET-MAD, 64 runs (171 atoms): 2,318 to 5,538 s each on 4 vCPUs (AMD EPYC, Intel Xeon).", "r²SCAN relaxation, 128 runs (171 atoms): 137 to 704 s each on 16 vCPUs (AMD EPYC, Intel Xeon).", "HSE06 single point, 4 runs (171 atoms): 494 to 1,164 s each on 16 vCPUs (AMD EPYC, Intel Xeon)."]}